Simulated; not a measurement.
{"formula": "Na2H2Se", "space_group": "C2/c", "property": "refractive index and optical absorption", "method": {"name": "r²SCAN by independent particles, moved to HSE06's gap, without excitons, local fields, phonons or spin–orbit coupling", "program": "dft", "known_error": "In our tests on 54 crystals with direct gaps over 1.2 eV, it missed the refractive index measured below the gap by 3% on average, while Abbe numbers were about a quarter too high, and absorption near the edge was often only half the measured."}, "notes": ["The remaining notes are on the crystal's structure and ground state.", "The gap in r²SCAN is typically 20 to 30% too narrow, by our tests."], "caution": "Some of these results are doubtful; see the notes after them.", "values": {"refractive_index_at_long_wavelengths": 1.92, "electronic_permittivity": 3.69, "refractive_index_at_589_nm": 2.0, "refractive_index_at_589_nm_by_polarisation": {"at 35° from c": 1.94, "along b": 2.02, "at 55° from a": 2.03}, "birefringence_at_long_wavelengths": 0.075, "birefringence_at_589_nm": 0.089, "abbe_number": 16, "onset_of_direct_absorption_at_1_per_μm_eV": 4.34, "onset_above_band_gap_eV": 0.13, "onset_of_direct_absorption_at_10_per_μm_eV": 4.46, "direct_absorption_at_589_nm_per_μm": 0, "efficiency_of_an_ideal_solar_cell_0.5_μm_thick_by_direct_absorption_percent": 0.0}, "structure": {"cell": {"a": 8.546, "b": 4.845, "c": 8.452, "beta": 110.63}, "sites": [["Na", "8f", 0.1263, 0.2372, 0.1264], ["H", "8f", 0.219, 0.304, 0.4765], ["Se", "4e", 0, 0.7324, 0.25]], "relaxed_in": "r²SCAN", "starting_structure": "a calculated one from the Alexandria database"}, "ground_state": {"method": "r²SCAN", "program": "dft", "energy_above_hull_meV_per_atom": 33, "magnetic_order": "none"}, "notes_on_the_results": {"notes": ["Every transition is moved up by 0.36 eV, which makes the least direct gap 4.31 eV, as in HSE06. The band gap in HSE06 is 4.20 eV, and without phonons nothing is absorbed between the two.", "The transition across r²SCAN's least direct gap, at Γ, is forbidden or nearly so: its Kane energy 2|p|²/m is under 0.01 eV. The first transition at that point whose mean Kane energy is 1 eV or more lies 0.17 eV higher.", "The polarisations' onsets lie close together: their spread, from where one reaches 1 per μm to where all do, is 0.06 eV.", "Up to 11 eV, the mean ε₂, smoothed by 0.1 eV, has peaks of 6.9 at 5.2 eV and 7.5 at 6.8 eV.", "Spin–orbit coupling, which is left out, narrows the band gap by 0.08 eV, and may move the onsets by as much.", "The onsets share the error of HSE06's gap. In our tests on crystals other than halides to which it gave 4 to 6 eV, HSE06 missed 14 measured band gaps by 0.4 eV on average, nearly always too narrow, and 28 edges of absorption by as much, either way."]}, "run_times": {"this_property": ["HSE06 single point (10 atoms, 32 k-points): 7 s on 16 vCPUs (Intel Xeon).", "r²SCAN single point with independent-particle optics (10 atoms, 108 k-points, 70 bands, k·p interpolation between the k-points): 75 s on 4 vCPUs (Intel Xeon).", "r²SCAN single point with independent-particle optics (10 atoms, 108 k-points, 1 k-point for the optics, 20 empty bands): 14 s on 4 vCPUs (Intel Xeon).", "Together these used 7.8 vCPU-minutes."]}}